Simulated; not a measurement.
{"formula": "KCmSiS4", "space_group": "P2_1", "property": "band gap", "method": {"name": "HSE06, without phonons or spin–orbit coupling, but for the values that name the coupling", "program": "dft", "known_error": "We have no test on such magnets, and in our tests on four magnetic dioxides of actinides HSE06 missed the measured gap by 0.3 eV on average."}, "notes": ["That is with the moments along c, and is only an estimate, since a magnet's band edges may be other states in the two methods.", "Coordinates of k are in the reciprocal axes of the conventional cell.", "The remaining notes are on the crystal's structure and ground state.", "Nearly all the compounds of Cm from which the hull is built are copies of like elements' compounds, so a missing competing phase is likelier than usual.", "r²SCAN+rVV10 can choose the wrong magnetic order, or give one to a crystal that really has none."], "structure": {"cell": {"a": 6.439, "b": 6.601, "c": 8.519, "beta": 107.8}, "sites": [["K", "2a", 0.2279, 0, 0.4341], ["Cm", "2a", 0.2705, 0.0173, 0.9488], ["Si", "2a", 0.2835, 0.4849, 0.1826], ["S", "2a", 0.0899, 0.4411, 0.9334], ["S", "2a", 0.0883, 0.4848, 0.3393], ["S", "2a", 0.4802, 0.7498, 0.2134], ["S", "2a", 0.4799, 0.7496, 0.7706]], "relaxed_in": "r²SCAN+rVV10", "starting_structure": "a guess, made by putting other elements into another crystal's structure, with its cell estimated from like compounds, by learned potentials and a fit to DFT's volumes"}, "values": {"band_gap_eV": 3.8, "gap_type": "indirect", "valence_top_at": "zone-boundary point k = (0.5, 0, −0.5)", "conduction_bottom_at": "zone-boundary point k = (0.5, 0, 0)", "least_direct_gap_eV": 3.87, "least_direct_gap_at": "zone-boundary point k = (0.5, 0, 0)", "band_gap_with_spin_orbit_eV": 3.55}, "ground_state": {"method": "r²SCAN+rVV10", "program": "dft", "energy_above_hull_meV_per_atom": 0, "band_gap_eV": 3.03, "band_gap_with_spin_orbit_eV": 2.78, "magnetic_order": "antiferromagnetic"}, "notes_on_the_results": {"notes": ["The gap with spin–orbit coupling is HSE06's, less the 0.25 eV that the coupling takes from the gap in r²SCAN+rVV10 on this structure."]}, "run_times": {"this_property": ["HSE06 single point with band energies (14 atoms, 3×3×3 k-mesh, bands at 10 k-points, spin-polarised): 5.7 min on 16 vCPUs (AMD EPYC)."]}}